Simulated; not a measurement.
{"formula": "Ca2Cu7Zn", "space_group": "P-4m2", "property": "orbital make-up of the electronic states", "method": {"name": "r²SCAN, with Löwdin's projections of the states", "program": "our DFT code", "known_error": "In our tests on 61 crystals, our DFT code and VASP agreed within 0.05 eV on a centre and 1 point on a share nine times in ten, but another choice of orbitals often changes a share by 10 to 60% of itself, and typically moves a centre by 0.1 eV, or by 0.3 for an early metal's d and 0.7 for a metal's p."}, "notes": ["Our DFT code projects the states on free atoms' orbitals, made orthogonal by Löwdin's method, and our own script averages over energy, so counts and shares are approximate.", "A shell's centre is the mean energy of the middle 80% of its filled states, over all its element's atoms, and its marks are the means around their 10% and 90% points. Its count includes its share of the bonds, so a formally empty shell has one too.", "In our tests against measurement (in arXiv:1505.05245 and arXiv:2007.11150), r²SCAN put the d states of Zn and Cd 1.6 to 3.2 eV too high.", "Energies are from the Fermi level, and states are counted down to −12 eV, or −17 for Zn 3d. A shell may have gaps between its marks, so its centre is a mean and needn't be a level. Weight in a distant band can pull a mark far out, and the centre too.", "Densities of states are of both spins, and are converged to about 5%, except beside narrow peaks and in dips. Those at the Fermi level are averaged over about 0.1 eV, so beside a steep edge they take in its tail.", "The empty d shell of Ca is projected on for the shares, and not for the counts.", "The d shell of Ca is wide enough to take in part of the neighbours' states, so its weight at the Fermi level can be too high."], "caution": "Some of these results are doubtful; see the notes after them.", "values": {"filled_shells": {"Cu 3d": {"electrons_per_atom": 9.8, "centre_eV": -3.07, "lower_mark_eV": -4.0, "upper_mark_eV": -2.0}, "Zn 3d": {"electrons_per_atom": 10.0, "centre_eV": -7.53, "lower_mark_eV": -7.6, "upper_mark_eV": -7.4}}, "states_at_the_fermi_level_per_eV_per_atom": 0.38, "mean_states_per_eV_per_atom_in_ranges_from_the_fermi_level": {"−1.5 to 0 eV": 0.36, "−0.3 to 0 eV": 0.34, "0 to 0.3 eV": 0.41, "0 to 1.5 eV": 0.45}, "shares_at_the_fermi_level_percent": {"Ca 3d": 21, "Cu 3d": 16, "the rest": 63}, "states_at_the_fermi_level_per_eV_per_atom_of_its_element": {"Ca 3d": 0.4, "Cu 3d": 0.086, "Zn 3d": 0.008}}, "structure": {"cell": {"a": 4.021, "c": 10.118}, "sites": [["Ca", "2g", 0, 0.5, 0.2438], ["Cu", "1a", 0, 0, 0], ["Cu", "1b", 0.5, 0.5, 0], ["Cu", "1c", 0.5, 0.5, 0.5], ["Cu", "2g", 0, 0.5, 0.6355], ["Cu", "2g", 0, 0.5, 0.869], ["Zn", "1d", 0, 0, 0.5]], "relaxed_in": "r²SCAN", "starting_structure": "a calculated one from the Alexandria database"}, "ground_state": {"method": "r²SCAN", "program": "our DFT code", "energy_above_hull_meV_per_atom": 102, "magnetic_order": "none"}, "notes_on_the_results": {"notes": ["Within 1.5 eV of the Fermi level the density of states, per eV and atom and averaged over about 0.1 eV, is highest (0.50) at +1.20 eV. Within 1.5 eV of the Fermi level it is lowest (0.26) at −0.40 eV.", "The rest of the states lies in shells that aren't named, such as most elements' outer s, or in no orbital, as between the atoms. At the Fermi level it is so large that the named shells are a poor description. Most metals' empty p shells aren't projected on, so their neighbours' counts and shares take in part of that weight."]}, "run_times": {"this_property": ["Our DFT code, r²SCAN single point with density of states, 2 runs (10 atoms, 324 k-points, 1,792-point k-mesh for the density of states): 31 to 59 s each on 16 vCPUs.", "Of these, the runs added for the analysis of the shells (methods run: r²SCAN) used 16 vCPU-minutes.", "Of these, the runs added for the analysis of the Fermi level (methods run: r²SCAN) used 8.3 vCPU-minutes.", "A calculation may also rest on runs that weren't added for it."]}}